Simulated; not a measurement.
{"formula": "SrAu2GaAl", "space_group": "P4/nmm", "property": "optical response and colour of a metal", "method": {"name": "r²SCAN", "program": "dft", "known_error": "In our tests on 21 metals, its reflectance near 633 nm missed the measured one by 4 percentage points in the median, but by 19 to 28 in copper, TiN and AuAl₂, and in an earlier test by 38 in VN."}, "notes": ["The spectrum is that of independent particles, without local fields or spin–orbit coupling. The free electrons' damping isn't calculated, but taken as 0.1 eV. The transitions between bands are smeared by 0.1 eV, and their lifetimes, which would smooth peaks and dips, are left out.", "A reflectance is a flat surface's at normal incidence, and the colour is that of its mirror reflection in daylight. They and ε are means over polarisations. The film is free-standing and has that mean ε, and the sunlight is AM1.5G. The sphere is far smaller than the wavelength, and a value for a range is a mean over photon energy. The dip is the lowest clear local minimum from 390 to 750 nm, and its place is only rough.", "r²SCAN puts the filled d bands of Au too high, so any transitions from them begin too low, in a true metal by some tenths of an eV.", "The lowest plasmon is taken as the first energy at which ε₁ rises through zero with an ε₂ under 2, or under 5 if that zero is sharp. The strongest peak of energy loss can lie far higher. Over 8 eV ε₁ often grazes zero, so the plasmon can be many eV wide, and another zero could have counted. Its energy hasn't been tested against measurement."], "structure": {"origin_choice": 2, "cell": {"a": 4.484, "c": 10.597}, "sites": [["Sr", "2c", 0.25, 0.25, 0.245], ["Au", "2a", 0.75, 0.25, 0], ["Au", "2c", 0.25, 0.25, 0.6258], ["Ga", "2c", 0.25, 0.25, 0.8723], ["Al", "2b", 0.75, 0.25, 0.5]], "relaxed_in": "r²SCAN", "starting_structure": "a calculated one from the Open Quantum Materials Database"}, "values": {"unscreened_plasma_energy_of_free_electrons_eV": 5.08, "least_unscreened_plasma_energy_over_polarisations_eV": 3.76, "polarisation_of_plasmon_and_onset": "across c", "lowest_plasmon_eV": 9.09, "interband_onset_eV": null, "reflectance_percent": {"450 nm": 65, "550 nm": 65, "633 nm": 62, "650 nm": 62}, "permittivity_at_633_nm": {"ε1": -7.7, "ε2": 17}, "dip_in_reflectance": {"wavelength_nm": 610, "reflectance_percent": 61}, "interband_ε2": {"0.5 eV": 84, "0.75 eV": 45, "1 eV": 32, "1.25 eV": 22, "1.5 eV": 19, "2 eV": 17, "3 eV": 6.8, "5 eV": 5.5}, "plasmonic_quality_−ε1/ε2_at_633_nm": 0.44, "colour_CIELAB": {"L*": 84, "a*": -3, "b*": -1, "C*": 3}, "sunlight_absorbed_by_an_opaque_piece_percent": 32, "daylight_through_a_10_nm_film_percent": 25, "width_of_hyperbolic_range_eV": 0.0, "absorption_of_a_small_sphere_in_water_um2_per_um3": {"400 to 700 nm": 22, "700 to 1350 nm": 5.5}, "mean_interband_ε2_from_800_to_2500_nm": 37}, "ground_state": {"method": "r²SCAN", "program": "dft", "energy_above_hull_meV_per_atom": 2, "magnetic_order": "none"}, "notes_on_the_results": {"notes": ["The free electrons' plasma energy is 5.08 eV (5.6 across c and 3.8 along c). The plasmon is given for light polarised across c, where the crystal conducts best. With the transitions between bands, the lowest plasmon lies at 9.09 eV, where that polarisation's ε₁ rises through zero and ε₂, with the free electrons' part, is 1.9.", "Up to 8 eV, the mean ε₂ of the transitions between bands has a local peak of 5.7 at 5.4 eV. For light polarised across c, the ε₂ of the transitions between bands is already over 1 at 0.3 eV, the lowest energy that is looked at, so no onset is given. A clear window, in which it stays under 1 just above the plasmon, is looked for only where the plasmon lies under 5 eV.", "At 633 nm, by axis, ε is −4.6 + 18i across c and −14 + 17i along c. Depending on the polarisation, it reflects 57% across c and 70% along c, a contrast of 13 points.", "Between 0.5 and 5 eV, a small sphere of it in water absorbs with its most prominent peak at 4.08 eV, where its cross-section for each volume is 78 μm² per μm³ and ε is −1.9 + 4.2i for the polarisation that absorbs most. The sphere's plasmon needs ε₁ near −3.5 and a small ε₂.", "From 3.76 eV to 5.35 eV, ε₁ is negative for one polarisation and positive for another. But to count as hyperbolic it has to be larger in size than ε₂ in both, and no such range is 0.05 eV wide. Within that stretch it comes nearest at 4.23 eV, where ε is −1.2 + 4.0i across c and 1.4 + 4.6i along c."]}, "run_times": {"this_property": ["r²SCAN single point with independent-particle optics (10 atoms, 294 k-points, 71 empty bands, k·p interpolation between the k-points): 25 min on 4 vCPUs (AMD EPYC)."]}}